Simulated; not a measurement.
{"formula": "Ta6W3Mo", "space_group": "P2_1/m", "property": "orbital make-up of the electronic states", "method": {"name": "r²SCAN, with Löwdin's projections of the states", "program": "our DFT code", "known_error": "In our tests on 61 crystals, our DFT code and VASP agreed within 0.05 eV on a centre and 1 point on a share nine times in ten, but another choice of orbitals often changes a share by 10 to 60% of itself, and typically moves a centre by 0.1 eV, or by 0.3 for an early metal's d and 0.7 for a metal's p."}, "notes": ["Our DFT code projects the states on free atoms' orbitals, made orthogonal by Löwdin's method, and our own script averages over energy, so counts and shares are approximate.", "A shell's centre is the mean energy of the middle 80% of its filled states, over all its element's atoms, and its marks are the means around their 10% and 90% points. Its count includes its share of the bonds, so a formally empty shell has one too.", "Energies are from the Fermi level, and states are counted down to −17 eV. A shell may have gaps between its marks, so its centre is a mean and needn't be a level. Weight in a distant band can pull a mark far out, and the centre too.", "Densities of states are of both spins, and are converged to about 5%, except beside narrow peaks and in dips. Those at the Fermi level are averaged over about 0.1 eV, so beside a steep edge they take in its tail.", "The rest of the states lies in shells that aren't named, such as most elements' outer s, or in no orbital, as between the atoms. Most metals' empty p shells aren't projected on, so their neighbours' counts and shares take in part of that weight.", "These states are calculated without spin–orbit coupling, which would split Ta 5d and W 5d."], "structure": {"cell": {"a": 7.947, "b": 4.577, "c": 9.723, "beta": 105.96}, "sites": [["Ta", "2e", 0.046, 0.25, 0.4007], ["Ta", "2e", 0.2514, 0.25, 0.9971], ["Ta", "2e", 0.3496, 0.25, 0.301], ["Ta", "2e", 0.4461, 0.25, 0.6027], ["Ta", "2e", 0.6528, 0.25, 0.1976], ["Ta", "2e", 0.8538, 0.25, 0.8024], ["W", "2e", 0.1488, 0.25, 0.6992], ["W", "2e", 0.7466, 0.25, 0.501], ["W", "2e", 0.9531, 0.25, 0.1012], ["Mo", "2e", 0.5516, 0.25, 0.8987]], "relaxed_in": "r²SCAN", "starting_structure": "a calculated one from the Alexandria database"}, "values": {"filled_shells": {"Ta 5d": {"electrons_per_atom": 4.0, "centre_eV": -2.02, "lower_mark_eV": -4.2, "upper_mark_eV": -0.4}, "W 5d": {"electrons_per_atom": 5.0, "centre_eV": -2.03, "lower_mark_eV": -4.1, "upper_mark_eV": -0.5}, "Mo 4d": {"electrons_per_atom": 5.3, "centre_eV": -1.93, "lower_mark_eV": -3.9, "upper_mark_eV": -0.5}}, "states_at_the_fermi_level_per_eV_per_atom": 0.88, "mean_states_per_eV_per_atom_in_ranges_from_the_fermi_level": {"−1.5 to 0 eV": 1.28, "−0.3 to 0 eV": 1.02, "0 to 0.3 eV": 0.69, "0 to 1.5 eV": 0.44}, "shares_at_the_fermi_level_percent": {"Ta 5d": 51, "W 5d": 26, "Mo 4d": 8, "the rest": 15}, "states_at_the_fermi_level_per_eV_per_atom_of_its_element": {"Ta 5d": 0.75, "W 5d": 0.76, "Mo 4d": 0.7}}, "ground_state": {"method": "r²SCAN", "program": "our DFT code", "energy_above_hull_meV_per_atom": 21, "magnetic_order": "none"}, "notes_on_the_results": {"notes": ["Within 1.5 eV of the Fermi level the density of states, per eV and atom and averaged over about 0.1 eV, is highest (1.68) at −0.75 eV. It stays above half of that from −2.23 to +0.03 eV, which reaches beyond those 1.5 eV. Within 1.5 eV of the Fermi level it is lowest (0.34) at the upper end of that range."]}, "run_times": {"this_property": ["Our DFT code, r²SCAN single point with density of states (20 atoms, 160 k-points, 882-point k-mesh for the density of states): 96 s on 16 vCPUs (Intel Xeon)."]}}